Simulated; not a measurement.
{"formula": "BaLa2O2", "space_group": "I4/mmm", "property": "a calculation that gave no result", "of": {"calculation": "small strains"}, "method": {"name": "small strains, for the crystal as relaxed in r²SCAN+rVV10", "program": "The DFT code for the ground state"}, "notes": ["The remaining notes are on the crystal's structure and ground state.", "Without a U, r²SCAN+rVV10 can turn an insulating oxide or halide with moments into a metal.", "r²SCAN+rVV10 can give a metal moments that are too large, or that the real one lacks, and can choose the wrong order."], "structure": {"cell": {"a": 4.203, "c": 18.884}, "sites": [["Ba", "2a", 0, 0, 0], ["La", "4e", 0, 0, 0.3098], ["O", "4d", 0, 0.5, 0.25]], "relaxed_in": "r²SCAN+rVV10", "starting_structure": "a calculated one from the Alexandria database"}, "ground_state": {"method": "r²SCAN+rVV10", "program": "dft", "energy_above_hull_meV_per_atom": 66, "magnetic_order": "antiferromagnetic"}, "notes_on_the_results": {"notes": ["A strained cell's electrons did not reach self-consistency."]}, "run_times": {"this_calculation": ["r²SCAN+rVV10 relaxation in a fixed cell for the elastic constants, with its SCF unconverged, 4 runs (10 atoms, 1,024 k-points, spin-polarised): 5.3 to 12 min each on 16 vCPUs (AMD EPYC), summing to 33 min."]}}